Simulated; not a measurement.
{"formula": "C12H10Na2O6P2", "space_group": "C2/c", "property": "effective masses", "method": {"name": "r²SCAN+rVV10 without spin–orbit coupling or phonons, as the bare bands' conductivity masses, averaged over each edge's carriers at 300 K", "program": "The DFT code and BoltzTraP2 26.3.1"}, "notes": ["A carrier's mass is the harmonic mean over directions.", "The distance to the next band is the least at one k-point, among the states within 0.1 eV of the edge.", "A density-of-states mass gives the effective density of states at 300 K, and can lie under the conductivity mass where a band isn't parabolic.", "Values are capped at 50 mₑ. A heavier mass is only rough, and the interpolation's noise can make it far too light.", "Coordinates of k are in the reciprocal axes of the conventional cell.", "The remaining notes are on the crystal's structure and ground state.", "The gap in r²SCAN+rVV10 is typically 20 to 30% too narrow, by our tests."], "caution": "Some of these results are doubtful; see the notes after them.", "values": {"electron_mass_mₑ": 7.7, "electron_masses_by_direction_mₑ": {"along c": 3.6, "along b": 8.8, "normal to the bc plane": "over 50"}, "electron_density_of_states_mass_mₑ": 10, "effective_density_of_conduction_states_at_300_K_per_cm3": 8e+20, "conduction_bottom_at": "near k = (0.8, 0, −0.3)", "distance_to_the_next_conduction_band_eV": 0.0, "hole_mass_mₑ": 17, "hole_masses_by_direction_mₑ": {"at 24° from the normal to the bc plane": 13, "along b": 15, "at 24° from c": 27}, "hole_density_of_states_mass_mₑ": 9.5, "effective_density_of_valence_states_at_300_K_per_cm3": 7.3e+20, "valence_top_at": "zone-boundary point k = (1, 0, 0)", "distance_to_the_next_valence_band_eV": 0.0}, "structure": {"cell": {"a": 27.723, "b": 7.393, "c": 6.343, "beta": 99.48}, "sites": [["Na", "4e", 0, 0.0436, 0.25], ["Na", "4e", 0, 0.606, 0.25], ["H", "8f", 0.0753, 0.3514, 0.1646], ["H", "8f", 0.1075, 0.1245, 0.9157], ["H", "8f", 0.1726, 0.3987, 0.4357], ["H", "8f", 0.186, 0.1122, 0.147], ["H", "8f", 0.2518, 0.3854, 0.6646], ["C", "8f", 0.1339, 0.2648, 0.66], ["C", "8f", 0.139, 0.1828, 0.8606], ["C", "8f", 0.1755, 0.3359, 0.5921], ["C", "8f", 0.1842, 0.1762, 0.9923], ["C", "8f", 0.2206, 0.3283, 0.7236], ["C", "8f", 0.226, 0.2511, 0.9285], ["P", "8f", 0.0746, 0.2942, 0.503], ["O", "8f", 0.0386, 0.166, 0.5779], ["O", "8f", 0.0594, 0.4915, 0.509], ["O", "8f", 0.0787, 0.2431, 0.2641]], "relaxed_in": "r²SCAN+rVV10", "starting_structure": "a measured one from the Crystallography Open Database"}, "ground_state": {"method": "r²SCAN+rVV10", "program": "dft", "energy_above_hull_meV_per_atom": 125, "magnetic_order": "none"}, "notes_on_the_results": {"notes": ["Electrons, whose edge lies at a point near k = (0.8, 0, −0.3): 3.65 mₑ along c, 8.84 along b and 200 normal to the bc plane, with a harmonic mean of 7.65. Their density-of-states mass, with all bands and valleys, is 10.0 mₑ. At the edge's own wavevector, the next band lies 0.20 eV higher. Among the states within 0.1 eV of the edge, that vertical distance falls to zero."], "on_the_method": {"known_error": "We have no test on bands as narrow as its electrons' and holes', whose masses depend strongly on the functional, and whose real carriers often hop as small polarons."}}, "run_times": {"this_property": ["r²SCAN+rVV10 single point with band energies, 7 runs (64 atoms, 15 k-points): from 11 s (bands at 1 k-point) to 1.8 min (bands at 187 k-points) on 16 vCPUs, summing to 7.0 min.", "BoltzTraP2, band interpolation and Boltzmann transport (64 atoms, 5 bands, 627 irreducible k-points): 12 s on 4 vCPUs (AMD EPYC).", "Together these used 1.9 vCPU-hours."]}}